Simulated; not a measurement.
{"formula": "BiSe2", "space_group": "C2/m", "property": "point defect", "of": {"defect": "N on Se's site", "site": ["Se", "4i", 0.3903, 0, 0.9299]}, "method": {"name": "HSE06 supercell at one k-point, with the atoms held where r²SCAN+rVV10 left them after a search in PBEsol, and corrected for its size", "program": "VASP 6.6.1, with our DFT code for the band gap and the permittivities, and pydefect 0.10.1 for the correction"}, "notes": ["Charges from +3 to −1 were calculated, in a supercell of 48 atoms whose images lie 11.5 Å apart. There, at one mean-value k-point, away from Γ, VASP relaxed 21 defect structures with PBEsol, and then, with r²SCAN+rVV10, the best at each charge that the defect held. A relaxation stops, often at its first step in the second functional, once it is predicted to gain under 4 meV more in the first or 8 meV in the second, and that gain is counted. One that runs out of steps may have up to 50 meV left. The size correction (after Kumagai and Oba) uses a static permittivity of 13 to 93 by axis. Of two sites it is on the one that is lowest at a charge of −1, by 0.14 eV in PBEsol. Its other charges were started only there, and on another site its levels may differ.", "Each charge's spin was chosen at a k-point that splits degenerate levels, and in PBEsol unless another came close there, so a higher one may be the true one. Only the nearest neighbours are listed, so longer bonds may be left out.", "The remaining notes are on the crystal's structure and ground state.", "The ground state's two gaps alone don't show whether spin–orbit coupling has inverted the bands.", "Without spin–orbit coupling, the gap in r²SCAN+rVV10 of a compound of Pb, Bi or Po can be far wider than the real one, as it is in PbTe and Bi₂Te₃.", "With spin–orbit coupling a gap in r²SCAN+rVV10 is usually too narrow, unless the bands are inverted, so it needn't be nearer the real one than the gap without."], "caution": "Some of these results are doubtful; see the notes after them.", "structure": {"cell": {"a": 11.213, "b": 4.103, "c": 8.035, "beta": 107.4}, "sites": [["Bi", "4i", 0.1013, 0, 0.3275], ["Se", "4i", 0.351, 0, 0.3911], ["Se", "4i", 0.3903, 0, 0.9299]], "relaxed_in": "r²SCAN+rVV10", "starting_structure": "a calculated one from the Alexandria database"}, "values": {"host_band_gap_eV": 1.03}, "ground_state": {"method": "r²SCAN+rVV10", "program": "our DFT code", "energy_above_hull_meV_per_atom": 37, "magnetic_order": "none"}, "notes_on_the_results": {"notes": ["VASP then ran HSE06 on six of the defect's structures and on the perfect cell, with the atoms held. Those are the states that were stable in r²SCAN or might become so, and the hybrid hasn't tested any other charge. The valence-band top is the perfect cell's highest level, moved by r²SCAN's step from its k-point to the true top, and the gap of 1.0 eV is HSE06's by our DFT code. These values leave out spin–orbit coupling, which narrows the ground state's gap by 0.50 eV.", "As the Fermi level rises through the gap, the defect's charge goes from +1 to 0, then −1. (+1/0) lies 0.22 eV above the valence-band top and 0.81 eV below the conduction-band bottom. (0/−1) lies 0.52 eV above the valence-band top and 0.51 eV below the conduction-band bottom.", "Counting from the valence-band top, the study from r²SCAN+rVV10's energies, in the same gap, has (+1/0) at 0.13 eV; (0/−1) at 0.41 eV.", "At a charge of −1, it has 1 Se at 1.88 Å and 1 Bi at 2.29 Å, where Se had 1 Se at 2.38 Å, and lies 0.6 Å off the site. At a charge of 0, with one unpaired electron and 82% of the atoms' spin on one N and one Se, it has 1 Se at 1.79 Å, where Se had 1 Se at 2.38 Å, and lies 0.8 Å off the site. At a charge of +1, with two unpaired electrons and 78% of the atoms' spin on one N and one Se, it has 1 Se at 1.73 Å, where Se had 1 Se at 2.38 Å, and lies 0.9 Å off the site.", "At a charge of +3, HSE06 leaves a force of 0.8 eV/Å, net of any in the perfect cell, on an atom of a localised state that misses being stable by 0.30 eV, so that state might gain up to some tenths of an eV by relaxing.", "The remaining notes are on the crystal's structure and ground state.", "The crystal's relaxation moved far from the starting structure.", "The crystal's relaxation began in space group P-1 with 6 atoms in the primitive cell, and ended within 0.03 Å of the higher symmetry of space group C2/m.", "Another structure of this formula, one from the Materials Project in space group C2/m too but with its atoms arranged differently, lies 22 meV per atom below the crystal."], "on_the_method": {"known_error": "Only two deep acceptors' levels were checked, which were 0.06 and 0.13 eV deeper than measured."}}, "run_times": {"this_property": ["Our DFT code, r²SCAN single point, 2 runs (6 atoms): 9 s (64 k-points) and 16 s (216 k-points) on 4 vCPUs (AMD EPYC).", "Our DFT code, r²SCAN single point with band energies (6 atoms, 160 k-points, bands at 371 k-points): 13 s on 16 vCPUs (AMD EPYC).", "Our DFT code, r²SCAN single point with band energies, 4 runs (6 atoms, 160 k-points): from 15 s (bands at 45 k-points) to 19 s (bands at 15 k-points) on 4 vCPUs (AMD EPYC), summing to 71 s.", "Our DFT code, HSE06 single point with band energies (6 atoms, 105 k-points, bands at 8 k-points): 3.0 min on 16 vCPUs (AMD EPYC).", "Our DFT code, r²SCAN single point with band energies (6 atoms, 120 k-points, bands at 4 k-points): 11 s on 4 vCPUs (AMD EPYC).", "Our DFT code, r²SCAN DFPT Γ-point phonons, permittivity and Born charges with their ground state (6 atoms, 160 k-points, 972-point k-mesh for the density and further k-points of its own for the field's response): 88 s on 16 vCPUs (AMD EPYC).", "pydefect, finite-size charge corrections, 54 runs: 2 to 4 s each on 4 vCPUs, summing to 2.5 min.", "Its runs, timed or not, include those on the perfect crystal, and the semilocal search for the defect's structures."]}}